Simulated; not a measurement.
{"formula": "C28H29ClCuN3O4", "space_group": "P1", "property": "effective masses", "method": {"name": "r²SCAN+rVV10 without spin–orbit coupling or phonons, as the bare bands' conductivity masses, averaged over each edge's carriers at 300 K", "program": "The DFT code and BoltzTraP2 26.3.1"}, "notes": ["A carrier's mass is the harmonic mean over directions.", "The distance to the next band is the least at one k-point, among the states within 0.1 eV of the edge.", "A density-of-states mass gives the effective density of states at 300 K, and can lie under the conductivity mass where a band isn't parabolic.", "Values are capped at 50 mₑ. A heavier mass is only rough, and the interpolation's noise can make it far too light.", "Coordinates of k are in the reciprocal axes of the conventional cell.", "The remaining notes are on the crystal's structure and ground state.", "r²SCAN+rVV10 puts Cu's and Ag's filled d levels too high, so such a compound's gap is typically 0.6 to 1.1 eV too narrow, and can close."], "caution": "Some of these results are doubtful; see the notes after them.", "values": {"electron_mass_mₑ": 6.0, "electron_masses_by_direction_mₑ": {"at 2° from [1−10]": 2.2, "at 11° from [110]": 24, "at 3° from the normal to the ab plane": "over 50"}, "electron_density_of_states_mass_mₑ": 10, "effective_density_of_conduction_states_at_300_K_per_cm3": 8.1e+20, "conduction_bottom_at": "zone-boundary point k = (0.5, 0.5, 0)", "distance_to_the_next_conduction_band_eV": 0.09, "hole_mass_mₑ": "over 50", "hole_masses_by_direction_mₑ": {"along c": "over 50", "at 9° from b": "over 50", "normal to the bc plane": "over 50"}, "hole_density_of_states_mass_mₑ": 20, "effective_density_of_valence_states_at_300_K_per_cm3": 2.3e+21, "valence_top_at": "zone-boundary point k = (0, 0.5, 0)", "distance_to_the_next_valence_band_eV": 0.31}, "structure": {"cell": {"a": 7.536, "b": 8.794, "c": 9.365, "alpha": 81.78, "beta": 87.11, "gamma": 77.89}, "sites": [["N", "1a", -0.0009, -0.0009, 0.0004], ["N", "1a", 0.0286, 0.8546, 0.7475], ["N", "1a", 0.8328, 0.2264, 0.7932], ["H", "1a", 0.0099, 0.4153, 0.7989], ["H", "1a", 0.1179, 0.9685, 0.4882], ["H", "1a", 0.1022, 0.9145, 0.2087], ["H", "1a", 0.129, 0.5422, 0.5688], ["H", "1a", 0.1782, 0.7939, 0.0735], ["H", "1a", 0.1099, 0.7938, 0.4132], ["H", "1a", 0.2339, 0.2432, 0.8848], ["H", "1a", 0.2555, 0.268, 0.6127], ["H", "1a", 0.3062, 0.8107, 0.4962], ["H", "1a", 0.29, 0.1005, 0.105], ["H", "1a", 0.4017, 0.5271, 0.8738], ["H", "1a", 0.4359, 0.6569, 0.129], ["H", "1a", 0.4448, 0.0549, 0.4975], ["H", "1a", 0.4985, 0.4898, 0.6192], ["H", "1a", 0.5272, 0.0886, 0.2456], ["H", "1a", 0.5489, 0.775, 0.9106], ["H", "1a", 0.5844, 0.3607, 0.075], ["H", "1a", 0.6056, 0.813, 0.6475], ["H", "1a", 0.6782, 0.51, 0.2875], ["H", "1a", 0.6778, 0.3064, 0.4625], ["H", "1a", 0.7679, 0.939, 0.4099], ["H", "1a", 0.7495, 0.9658, 0.9388], ["H", "1a", 0.8584, 0.1557, 0.5373], ["H", "1a", 0.8214, 0.1274, 0.1467], ["H", "1a", 0.8466, 0.6476, 0.4301], ["H", "1a", 0.8476, 0.8238, 0.0808], ["H", "1a", 0.8943, 0.5809, 0.9939], ["H", "1a", 0.8926, 0.3481, 0.491], ["H", "1a", 1.0032, 0.2115, 0.0727], ["Cu", "1a", 0.068, 0.066, 0.7744], ["C", "1a", 0.0134, 0.5387, 0.7845], ["C", "1a", 0.0811, 0.608, 0.6575], ["C", "1a", 0.0874, 0.7671, 0.641], ["C", "1a", 0.147, 0.9156, 0.0954], ["C", "1a", 0.1579, 0.8408, 0.5023], ["C", "1a", 0.2918, 0.1427, 0.8301], ["C", "1a", 0.3211, 0.9828, 0.0732], ["C", "1a", 0.3118, 0.1581, 0.6785], ["C", "1a", 0.3734, 1.0006, 0.9147], ["C", "1a", 0.427, 0.0392, 0.6136], ["C", "1a", 0.4665, 0.8853, 0.1726], ["C", "1a", 0.484, 0.8835, 0.847], ["C", "1a", 0.5243, 0.4439, 0.8508], ["C", "1a", 0.5096, 0.7213, 0.1873], ["C", "1a", 0.5152, 0.9046, 0.6977], ["C", "1a", 0.5617, 0.9616, 0.2538], ["C", "1a", 0.5771, 0.4232, 0.7098], ["C", "1a", 0.6263, 0.352, 0.9635], ["C", "1a", 0.6465, 0.6368, 0.2786], ["C", "1a", 0.6971, 0.8771, 0.3466], ["C", "1a", 0.7313, 0.3111, 0.6836], ["C", "1a", 0.7403, 0.7142, 0.3592], ["C", "1a", 0.7811, 0.2454, 0.9306], ["C", "1a", 0.7923, 0.2791, 0.535], ["C", "1a", 0.878, 0.8937, 0.9795], ["C", "1a", 0.9021, 0.1467, 0.0473], ["C", "1a", 0.9482, 0.6302, 0.8925], ["C", "1a", 0.9564, 0.7873, 0.87], ["O", "1a", 0.1641, 0.2286, 0.3202], ["O", "1a", 0.1287, 0.5014, 0.3298], ["O", "1a", 0.2203, 0.3991, 0.1106], ["O", "1a", 0.4226, 0.3447, 0.306], ["Cl", "1a", 0.2335, 0.3685, 0.2669]], "relaxed_in": "r²SCAN+rVV10", "starting_structure": "a measured one from the Crystallography Open Database"}, "ground_state": {"method": "r²SCAN+rVV10", "program": "dft", "energy_above_hull_meV_per_atom": 305, "magnetic_order": "none"}, "notes_on_the_results": {"notes": ["Electrons, whose edge lies at the zone-boundary point k = (0.5, 0.5, 0): 2.20 mₑ at 2° from [1−10], 23.5 at 11° from [110] and 250 at 3° from the normal to the ab plane, with a harmonic mean of 5.97. Their density-of-states mass, with all bands and valleys, is 10.1 mₑ. At the edge's own wavevector, the next band lies 0.38 eV higher. Among the states within 0.1 eV of the edge, that vertical distance falls to about 0.09 eV.", "The valence band comes within 0.02 eV of its top at the zone-boundary point k = (0.5, 0.5, 0) too.", "Holes, whose edge lies at the zone-boundary point k = (0, 0.5, 0): 71 mₑ along c, 1200 at 9° from b and 5700 normal to the bc plane, with a harmonic mean of 200. Their band comes within 0.02 eV of that edge at the zone-boundary point k = (0.5, 0.5, 0), where the gap counts as direct. Their density-of-states mass, with all bands and valleys, is 20.2 mₑ. At the edge's own wavevector, the next band lies 0.36 eV lower. Among the states within 0.1 eV of the edge, that vertical distance falls to about 0.31 eV.", "HSE06 puts the conduction bottom at Γ, so the electrons' masses may differ from these.", "HSE06 puts the valence top at Γ, so the holes' masses may differ from these.", "The remaining notes are on the crystal's structure and ground state.", "The crystal's relaxation moved far from the starting structure."], "on_the_method": {"known_error": "We have no test on crystals of molecules or on bands as narrow as its electrons' and holes', whose masses depend strongly on the functional, and whose real carriers often hop as small polarons."}}, "run_times": {"this_property": ["r²SCAN+rVV10 single point with band energies, 6 runs (66 atoms, 18 k-points): from 10 s (bands at 2 k-points) to 99 s (bands at 297 k-points) on 16 vCPUs, summing to 5.9 min.", "BoltzTraP2, band interpolation and Boltzmann transport (66 atoms, 4 bands, 332 irreducible k-points): 3 s on 4 vCPUs (Intel Xeon).", "Together these used 94 vCPU-minutes."]}}